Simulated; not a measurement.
{"formula": "TaGa3", "space_group": "I4/mmm", "property": "phonon-limited electrical resistivity", "method": {"name": "Harmonic phonons and their coupling to the electrons by linear response in r²SCAN, without spin–orbit coupling, and then the Boltzmann equation, whose result our own script scales to the converged plasma energy", "program": "dft", "known_error": "In our tests it gave 0.35 to 1.6 times the measured resistivities of 37 compounds, and typically 0.85 times."}, "notes": ["The mesh of phonons stands for a supercell 11 Å wide. The electrons' smearing of 0.4 eV, with which the phonons were calculated, can hide a weak charge-density wave. For the sums over the Fermi surface, the phonons and their coupling were interpolated onto a much denser mesh.", "The resistivity that is given without an axis is the inverse of the conductivity's mean over directions, the mean free path is a mean too, and the plasma energy a root mean square.", "Spin–orbit coupling is left out, which may matter with Ta.", "In our tests on 20 superconductors, λ in r²SCAN was typically 1.5 times the value inferred from experiment."], "values": {"resistivity_300K_microohm_cm": 28, "resistivity_by_axis_300K_microohm_cm": {"a": 26, "c": 31}, "resistivity_rise_300K_percent_per_K": 0.36, "resistivity_77K_microohm_cm": 4.4, "resistivity_of_8nm_wire_along_best_of_three_axes_300K_microohm_cm": 70, "current_weighted_mean_free_path_300K_nm": 21, "drude_lifetime_300K_fs": 29, "electronic_thermal_conductivity_by_wiedemann_franz_300K_W_per_m_K": 26, "plasma_energy_eV": 2.5, "plasma_energy_by_axis_eV": {"a": 2.5, "c": 2.5}, "root_mean_square_fermi_speed_1e6_m_per_s": 0.47, "states_of_both_spins_at_fermi_level_per_eV_per_atom": 0.16, "electron_phonon_coupling_lambda": 0.16, "transport_electron_phonon_coupling": 0.17, "phonon_energy_below_which_half_of_the_transport_coupling_lies_meV": 16, "phonon_energy_below_which_half_of_the_resistivity_at_77K_lies_meV": 13}, "structure": {"cell": {"a": 3.789, "c": 8.668}, "sites": [["Ta", "2a", 0, 0, 0], ["Ga", "2b", 0, 0, 0.5], ["Ga", "4d", 0, 0.5, 0.25]], "relaxed_in": "r²SCAN", "starting_structure": "a calculated one from the Materials Project"}, "ground_state": {"method": "r²SCAN", "program": "dft", "energy_above_hull_meV_per_atom": 5, "magnetic_order": "none"}, "notes_on_the_results": {"notes": ["In μΩ cm, the resistivity is 1207 times the transport coupling, λ_tr, over the square of the plasma energy in eV, times 0.96 for how fully 300 K excites the phonons, and times 0.88 for the rest: the current favours the states that scatter least, and the bands change within kT of the Fermi level. The rise with temperature and the value at 77 K are by Ziman's formula, which at 77 K lay 10 to 80% above the full Boltzmann equation in our tests.", "The wire is a square one along c, the best of three directions at right angles, whose walls scatter every electron diffusely. Wires in other directions may differ: in our two tests on cubic metals, they gave up to 7% more in NiAl, and about twice as much in ReO₃.", "The mean free path isn't scaled to the converged plasma energy, and its convergence with the mesh for the Fermi surface wasn't checked. With an eighth of the points on the mesh for the Fermi surface, the resistivity comes out 4% higher, and changes by up to 5% along single directions, and the wire's differs by under 1%. That is usually mostly the coarser mesh's own error, and no error bar. The full mesh's density of states is within 3% of the converged one. The phonons' own mesh wasn't refined. The phonons were calculated directly at none of the wavevectors that would double the primitive cell, so an instability there could be missed."]}, "run_times": {"this_property": ["r²SCAN single point (4 atoms, 147 k-points): 5 s on 4 vCPUs (Intel Xeon Platinum 8488C).", "r²SCAN relaxation, 2 runs (4 atoms): 5 s (600 k-points, 3 steps) and 23 s (3,888 k-points, 2 steps) on 4 vCPUs (Intel Xeon).", "r²SCAN DFPT electron–phonon coupling with its ground state, Boltzmann resistivity and Eliashberg equations (4 atoms, 9×9×9 k-mesh, 3×3×3 q-mesh, 22×22×22 fine k- and q-mesh): 13 min on 16 vCPUs (Intel Xeon).", "Together these used 3.4 vCPU-hours."]}}